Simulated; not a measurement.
{"formula": "Cr4Si2O7Br2", "space_group": "Pc", "property": "orbital make-up of the electronic states", "method": {"name": "r²SCAN+U (U = 1 eV on Cr), with Löwdin's projections of the states", "program": "our DFT code", "known_error": "In our tests on eleven compounds of Cr to Ni, VASP's U, which acts on other orbitals than our DFT code's, gave the d states 1 to 9 points more of the valence edge, in one made the lowest empty state another band's, and moved the d states' centre up by up to 0.4 eV and the anion's p down by up to 0.6 in the five where those were compared, while another choice of orbitals often changes a share by 10 to 60% of itself."}, "notes": ["Our DFT code projects the states on free atoms' orbitals, made orthogonal by Löwdin's method, and our own script averages over energy, so counts and shares are approximate.", "A shell's centre is the mean energy of the middle 80% of its filled states, over all its element's atoms, and its marks are the means around their 10% and 90% points. Its count includes its share of the bonds, so a formally empty shell has one too.", "What a shell has below the lowest energy that is counted, as in the 2s bands of N, O and F, is left out, so its count can be short.", "Energies are from the valence-band top, and states are counted down to −12 eV. A shell may have gaps between its marks, so its centre is a mean and needn't be a level. Weight in a distant band can pull a mark far out, and the centre too.", "The U lowers the filled states of the shell that it acts on and raises the empty ones, so these figures depend on its size.", "The shares of the highest filled and the lowest empty state are means over any states that are degenerate with them. Those within 0.3 eV can differ, since a flatter band nearby can outweigh that state.", "The rest of the states lies in shells that aren't named, such as most elements' outer s, or in no orbital, as between the atoms. Most metals' empty p shells aren't projected on, so their neighbours' counts and shares take in part of that weight.", "These states are calculated without spin–orbit coupling, which would split Br 4p.", "The remaining notes are on the crystal's structure and ground state.", "In our tests on oxides, the gap in r²SCAN with a U missed measured ones by 0.5 eV on average, and was about as often too wide as too narrow.", "r²SCAN+U can choose the wrong magnetic order, or give one to a crystal that really has none."], "caution": "The crystal's structure or ground state is in some doubt; see the notes after the results.", "structure": {"cell": {"a": 6.471, "b": 12.863, "c": 10.512, "beta": 91.93}, "sites": [["Cr", "2a", 0, 0.038, 0], ["Cr", "2a", 0.0053, 0.2853, 0.4972], ["Cr", "2a", 0.3202, 0.1008, 0.3206], ["Cr", "2a", 0.3397, 0.36, 0.3004], ["Cr", "2a", 0.3888, 0.1308, 0.8195], ["Cr", "2a", 0.401, 0.3714, 0.8031], ["Cr", "2a", 0.7312, 0.2281, 0.9949], ["Cr", "2a", 0.7379, 0.4572, 0.6036], ["Si", "2a", 0.2405, 0.2584, 0.0662], ["Si", "2a", 0.2481, 0.4959, 0.5455], ["Si", "2a", 0.5098, 0.0052, 0.5597], ["Si", "2a", 0.5094, 0.2439, 0.5538], ["O", "2a", 0.0339, 0.195, 0.0258], ["O", "2a", 0.0393, 0.4307, 0.5662], ["O", "2a", 0.2137, 0.3834, 0.0974], ["O", "2a", 0.3117, 0.0243, 0.9587], ["O", "2a", 0.3121, 0.2777, 0.461], ["O", "2a", 0.3214, 0.4975, 0.3989], ["O", "2a", 0.3371, 0.2205, 0.2029], ["O", "2a", 0.4102, 0.2521, 0.952], ["O", "2a", 0.4319, 0.4529, 0.6413], ["O", "2a", 0.4507, -0.0053, 0.2069], ["O", "2a", 0.4519, 0.2437, 0.7016], ["O", "2a", 0.5534, 0.1234, 0.512], ["O", "2a", 0.6984, 0.0714, 0.0261], ["O", "2a", 0.7079, 0.3143, 0.5257], ["Br", "2a", 0.7498, 0.3641, 0.2106], ["Br", "2a", 0.8296, 0.387, 0.8672], ["Br", "2a", 0.9297, 0.126, 0.3514], ["Br", "2a", 0.9935, 0.1219, 0.6949]], "relaxed_in": "r²SCAN+U (U = 1 eV on Cr)", "starting_structure": "a calculated one from the Materials Project"}, "values": {"filled_shells": {"Cr 3d": {"electrons_per_atom": 4.4, "centre_eV": -1.82, "lower_mark_eV": -5.4, "upper_mark_eV": -0.5}, "Si 3p": {"electrons_per_atom": 0.9, "centre_eV": -6.98, "lower_mark_eV": -8.8, "upper_mark_eV": -4.2}, "O 2p": {"electrons_per_atom": 5.1, "centre_eV": -5.5, "lower_mark_eV": -8.2, "upper_mark_eV": -3.2}, "Br 4p": {"electrons_per_atom": 5.5, "centre_eV": -3.27, "lower_mark_eV": -4.9, "upper_mark_eV": -1.5}}, "shares_within_0.3_eV_of_the_valence_band_top_percent": {"Cr 3d": 69, "Br 4p": 20, "O 2p": 5, "the rest": 6}, "shares_within_0.3_eV_of_the_conduction_band_bottom_percent": {"Cr 3d": 74, "O 2p": 10, "Br 4p": 4, "Si 3p": 2, "the rest": 10}, "shares_of_the_highest_filled_state_percent": {"Cr 3d": 68, "Br 4p": 22, "O 2p": 4, "the rest": 5}, "shares_of_the_lowest_empty_state_percent": {"Cr 3d": 75, "O 2p": 9, "Br 4p": 3, "Si 3p": 2, "the rest": 11}}, "ground_state": {"method": "r²SCAN+U", "program": "our DFT code", "energy_above_hull_meV_per_atom": 55, "magnetic_order": "antiferromagnetic"}, "notes_on_the_results": {"notes": ["The remaining notes are on the crystal's structure and ground state.", "The lowest calculated mixture of competing phases rests on the fitted energy of Cr, with which that metal's compounds are usually off by 0.1 eV for each of its atoms, and seldom by over 0.3. Alloys and other metal-rich compounds of Cr are left out in r²SCAN+U, and one of them might lower the mixture.", "The electrons with a U may settle in several states, and this is the lowest that a search found in this cell."]}, "run_times": {"this_property": ["Our DFT code, r²SCAN+U single point with density of states (60 atoms, 36 k-points, 270-point k-mesh for the density of states, spin-polarised): 46 min on 16 vCPUs (Intel Xeon)."]}}